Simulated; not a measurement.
{"formula": "Ag2SO3", "space_group": "P2_1/c", "property": "point defect", "of": {"defect": "Sr on Ag's site", "site": ["Ag", "4e", 0.069, 0.0217, 0.2027]}, "method": {"name": "r²SCAN supercell at one k-point, searched from several starting structures in PBEsol, corrected for its size, and set against HSE06's band edges", "program": "VASP 6.6.1, with our DFT code for the band edges and the permittivity, and pydefect 0.10.1 for the correction"}, "notes": ["Charges from +1 to −1 were calculated, in a supercell of 96 atoms whose images lie 12.2 Å apart. There, at one mean-value k-point, away from Γ, VASP relaxed eleven defect structures with PBEsol, and then, with r²SCAN, the best at each charge that the defect held. A relaxation stops, often at its first step in the second functional, once it is predicted to gain under 4 meV more in the first or 8 meV in the second, and that gain is counted. One that runs out of steps may have up to 50 meV left. The size correction (after Kumagai and Oba) uses a static permittivity of 8.4 to 11.1 by axis. Of two sites it is on the one that is lowest at a charge of +1, by 0.16 eV in PBEsol. Its other charges were started only there, and on another site its levels may differ.", "Only the nearest neighbours are listed, so longer bonds may be left out.", "The remaining notes are on the crystal's structure and ground state.", "r²SCAN puts Cu's and Ag's filled d levels too high, so such a compound's gap is typically 0.8 to 1.5 eV too narrow, and can close."], "caution": "Some of these results are doubtful; see the notes after them.", "values": {"stable_charges": null, "transition_levels": null, "formation_energy_with_fermi_level_at_valence_band_top_eV": null, "formation_energy_with_fermi_level_in_mid_gap_eV": null}, "structure": {"cell": {"a": 4.603, "b": 8.01, "c": 10.276, "beta": 111.88}, "sites": [["Ag", "4e", 0.069, 0.0217, 0.2027], ["Ag", "4e", 0.3652, 0.1129, 0.5641], ["S", "4e", 0.313, 0.7076, 0.6201], ["O", "4e", 0.1644, 0.6238, 0.1281], ["O", "4e", 0.3086, 0.6944, 0.4721], ["O", "4e", 0.3462, 0.2196, 0.784]], "relaxed_in": "r²SCAN", "starting_structure": "a measured one from the Crystallography Open Database"}, "ground_state": {"method": "r²SCAN", "program": "our DFT code", "energy_above_hull_meV_per_atom": 97, "magnetic_order": "none"}, "notes_on_the_results": {"notes": ["The band edges are HSE06's, by our DFT code, 3.5 eV apart. Aligned by the mean electrostatic potential, HSE06's valence-band top lies 0.67 eV below r²SCAN's, and its conduction-band bottom 0.31 eV above r²SCAN's, whose gap is 2.54 eV with the supercell's settings. Unless it is said below, a deep level stays put while those edges move, so its depth changes by that edge's shift.", "The defect's levels aren't settled, since at a charge of −1 the whole cell rearranged. Started from the same rearrangement, the perfect supercell gains nothing that matters in PBEsol, so the rearrangement is the defect's own, and reaches too far for this cell.", "The study goes on without counting those runs of the defect, so none of the numbers below is settled. That leaves no calculated state at a charge of −1, though one there may be stable. It may lie far lower, so any formation energy below may be far too high, and any charge beyond those that were calculated is a guess. As the Fermi level rises through the gap, the defect's charge goes from +1 to 0. (+1/0) isn't settled: at a charge of 0, the search for a trapped electron found only one that has at most a quarter of its orbital on any one atom, and whose depth this method can't give. Such a carrier can still be a small polaron that one atom shares with its neighbours. By r²SCAN or r²SCAN+rVV10, with the self-interaction taken out, most that we examined had over two thirds of their orbital on seven atoms. It isn't known whether the defect can turn negative.", "At a charge of +1, it has 4 O at 2.41 to 2.51 Å, where Ag had 4 O at 2.41 to 2.76 Å and 1 S at 2.46 Å (of which 1 S is now 2.98 Å away), and lies 0.5 Å off the site.", "Formation energy, not settled: 3.08 eV with the Fermi level in mid-gap (1.32 eV at the valence-band top and 4.58 eV or less at the conduction-band bottom), under the conditions of growth that favour the defect most, with chemical potentials, counted from the elements at 0 K, of −7.98 eV for Sr and −0.22 eV for Ag, in equilibrium with solid AgS₂ (structure by analogy), solid Ag₃SO₄ from our own calculations, solid Ag₂S₂O₇ from the Materials Project and solid SrSO₄ from the Materials Project. These energies put the crystal 97 meV per atom above its competing phases of other formulas, so it is taken as level with them, which narrows the chemical potentials' range or fixes them.", "At a charge of −1 at least one starting structure didn't settle, or rearranged the whole cell, and is left out.", "These further numbers aren't settled. A state at a charge of −1 isn't counted, since the whole cell rearranged. A state at a charge of 0 isn't counted, since a carrier might trap itself more deeply. If they are counted, then by r²SCAN's own states, at +1, 0 and −1, (+1/−1) lies 1.45 eV below the conduction-band bottom, and the metastable (+1/0) lies 0.86 eV below the conduction-band bottom. At a charge of 0 the search for a trapped electron found one that is bound by 1.08 eV, but only 18% of it lies on its leading atom. The distortion that traps the electron costs 0.83 eV, so that its light would peak at 1.60 eV."], "on_the_method": {"known_error": "Twenty donors' levels were 0.15 eV from measured ones on average, but the seven deeper than 0.1 eV were 0.4 off and the worst 1.4; formation energies were 0.5 eV off for Schottky and Frenkel pairs, nearly all in halides, and a like calculation of neutral oxygen vacancies was 0.8 eV off."}}, "run_times": {"this_property": ["Our DFT code, r²SCAN single point (24 atoms, 36 k-points): 14 s on 4 vCPUs (AMD EPYC).", "Our DFT code, HSE06 single point with band energies (24 atoms, 45 k-points, bands at 3 k-points): 5.0 min on 16 vCPUs (AMD EPYC).", "Our DFT code, r²SCAN single point with band energies (24 atoms, 64 k-points, bands at 4 k-points): 10 s on 16 vCPUs (AMD EPYC).", "Our DFT code, r²SCAN DFPT Γ-point phonons, permittivity and Born charges with their ground state (24 atoms, 54 k-points, further k-points of its own for the field's response): 6 s on one H100 GPU.", "pydefect, finite-size charge corrections, 21 runs: 2 to 3 s each on 4 vCPUs, summing to 51 s.", "Its runs, timed or not, include those on the perfect crystal, and any on an element, but not those behind its hull of competing phases."]}}